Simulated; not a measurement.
{"series": "recombinative desorption, as the site's atoms change (reaction: CH₃* + H* → CH₄(g); crystal: Ge; face: (001)-2×1; cover of the other sites: H; site: facing atoms of two dimer rows)", "what_changes": "the site's atoms", "about": "These values are gathered from the members' own records, and the series may have further members that aren't given here. A pair of members is compared in the methods that have both. The methods disagree on it if two put it in opposite orders, each by more than any stated margin, and it's otherwise too close to tell if one is within that margin. Signs are counted likewise. A percentage is null where the mean size is within the margin. Agreement between methods doesn't show that they're right.", "quantities": [{"quantity": "the barrier from the lowest earlier minimum on the surface to the saddle, in eV", "methods_and_checks": ["Plane-wave PAW DFT on slabs in the DFT code, with no zero-point terms. A learned potential proposed the structures, r²SCAN+rVV10 converged them, and any other method is a single point on those. This sort of step missed our check against measurements. Against 6 measured barriers to the desorption of H₂ from Si, Ge and diamond, and of HCl and HBr from Ge, with zero-point terms added and the lowest of our mechanisms for each, r²SCAN+rVV10 was off by 0.33 eV on average (15% of their mean size), and too high in 4. On the same structures the error was 0.34 eV (15%) in HSE06-D3(BJ), 0.43 eV (19%) in rev-vdW-DF2, 0.49 eV (21%) in RPBE. Of 8 differences over 0.3 eV between those cases, r²SCAN+rVV10 had the right sign in 8, and was off by 0.63 eV (39%) on average. Most of the references rest on desorption peaks with an assumed prefactor, and are uncertain by about 15%. The largest misses, on diamond, are each for one mechanism. RPBE has no dispersion term, so can put a state that dispersion binds, as it does a large adsorbed molecule, far too high. The methods' agreement is therefore also counted without it. A value “on a cluster” is a hybrid's on the slab, corrected to the named method on a cluster that is cut from it, and so isn't independent of that hybrid's."], "members": [{"member": "at facing atoms of two dimer rows (Ge–CH₃ and Ge–H)", "r²SCAN+rVV10": 2.26, "HSE06-D3(BJ)": 2.41, "rev-vdW-DF2": 1.97, "RPBE": 2.15, "ωB97M-V on a cluster": 2.95}, {"member": "at facing atoms of two dimer rows (Ge–CH₃ and Sn–H)", "r²SCAN+rVV10": 2.01, "HSE06-D3(BJ)": 2.18, "rev-vdW-DF2": 1.76, "RPBE": 1.93, "ωB97M-V on a cluster": 2.69}], "agreement": {"margin": 0.03, "all methods but RPBE and ωB97M-V on a cluster": {"on_each_member's_sign": {"agree": 2, "disagree": 0}, "on_each_pair's_order": {"agree": 1, "disagree": 0}}, "all methods": {"on_each_member's_sign": {"agree": 2, "disagree": 0}, "on_each_pair's_order": {"agree": 1, "disagree": 0}}, "HSE06-D3(BJ) against r²SCAN+rVV10": {"on_each_member's_sign": {"agree": 2, "disagree": 0}, "on_each_pair's_order": {"agree": 1, "disagree": 0}, "mean_difference": 0.16, "mean_absolute_difference_as_percent_of_the_mean_size": 7.5, "mean_absolute_difference_in_changes_between_members_as_percent_of_their_mean_size": 8.0}, "rev-vdW-DF2 against r²SCAN+rVV10": {"on_each_member's_sign": {"agree": 2, "disagree": 0}, "on_each_pair's_order": {"agree": 1, "disagree": 0}, "mean_difference": -0.27, "mean_absolute_difference_as_percent_of_the_mean_size": 12.6, "mean_absolute_difference_in_changes_between_members_as_percent_of_their_mean_size": 16.0}, "RPBE against r²SCAN+rVV10": {"on_each_member's_sign": {"agree": 2, "disagree": 0}, "on_each_pair's_order": {"agree": 1, "disagree": 0}, "mean_difference": -0.095, "mean_absolute_difference_as_percent_of_the_mean_size": 4.4, "mean_absolute_difference_in_changes_between_members_as_percent_of_their_mean_size": 12.0}, "ωB97M-V on a cluster against r²SCAN+rVV10": {"on_each_member's_sign": {"agree": 2, "disagree": 0}, "on_each_pair's_order": {"agree": 1, "disagree": 0}, "mean_difference": 0.685, "mean_absolute_difference_as_percent_of_the_mean_size": 32.1, "mean_absolute_difference_in_changes_between_members_as_percent_of_their_mean_size": 4.0}}}, {"quantity": "the largest rise on the whole way from the reactants to the products, any desorption included, in eV", "methods_and_checks": ["Plane-wave PAW DFT on slabs in the DFT code, with no zero-point terms. A learned potential proposed the structures, r²SCAN+rVV10 converged them, and any other method is a single point on those. This sort of step missed our check against measurements. Against 6 measured barriers to the desorption of H₂ from Si, Ge and diamond, and of HCl and HBr from Ge, with zero-point terms added and the lowest of our mechanisms for each, r²SCAN+rVV10 was off by 0.33 eV on average (15% of their mean size), and too high in 4. On the same structures the error was 0.34 eV (15%) in HSE06-D3(BJ), 0.43 eV (19%) in rev-vdW-DF2, 0.49 eV (21%) in RPBE. Of 8 differences over 0.3 eV between those cases, r²SCAN+rVV10 had the right sign in 8, and was off by 0.63 eV (39%) on average. Most of the references rest on desorption peaks with an assumed prefactor, and are uncertain by about 15%. The largest misses, on diamond, are each for one mechanism. RPBE has no dispersion term, so can put a state that dispersion binds, as it does a large adsorbed molecule, far too high. The methods' agreement is therefore also counted without it. A value “on a cluster” is a hybrid's on the slab, corrected to the named method on a cluster that is cut from it, and so isn't independent of that hybrid's."], "members": [{"member": "at facing atoms of two dimer rows (Ge–CH₃ and Ge–H)", "r²SCAN+rVV10": 2.26, "HSE06-D3(BJ)": 2.41, "rev-vdW-DF2": 1.97, "RPBE": 2.15, "ωB97M-V on a cluster": 2.95}, {"member": "at facing atoms of two dimer rows (Ge–CH₃ and Sn–H)", "r²SCAN+rVV10": 2.01, "HSE06-D3(BJ)": 2.18, "rev-vdW-DF2": 1.76, "RPBE": 1.93, "ωB97M-V on a cluster": 2.69}], "agreement": {"margin": 0.03, "all methods but RPBE and ωB97M-V on a cluster": {"on_each_member's_sign": {"agree": 2, "disagree": 0}, "on_each_pair's_order": {"agree": 1, "disagree": 0}}, "all methods": {"on_each_member's_sign": {"agree": 2, "disagree": 0}, "on_each_pair's_order": {"agree": 1, "disagree": 0}}, "HSE06-D3(BJ) against r²SCAN+rVV10": {"on_each_member's_sign": {"agree": 2, "disagree": 0}, "on_each_pair's_order": {"agree": 1, "disagree": 0}, "mean_difference": 0.16, "mean_absolute_difference_as_percent_of_the_mean_size": 7.5, "mean_absolute_difference_in_changes_between_members_as_percent_of_their_mean_size": 8.0}, "rev-vdW-DF2 against r²SCAN+rVV10": {"on_each_member's_sign": {"agree": 2, "disagree": 0}, "on_each_pair's_order": {"agree": 1, "disagree": 0}, "mean_difference": -0.27, "mean_absolute_difference_as_percent_of_the_mean_size": 12.6, "mean_absolute_difference_in_changes_between_members_as_percent_of_their_mean_size": 16.0}, "RPBE against r²SCAN+rVV10": {"on_each_member's_sign": {"agree": 2, "disagree": 0}, "on_each_pair's_order": {"agree": 1, "disagree": 0}, "mean_difference": -0.095, "mean_absolute_difference_as_percent_of_the_mean_size": 4.4, "mean_absolute_difference_in_changes_between_members_as_percent_of_their_mean_size": 12.0}, "ωB97M-V on a cluster against r²SCAN+rVV10": {"on_each_member's_sign": {"agree": 2, "disagree": 0}, "on_each_pair's_order": {"agree": 1, "disagree": 0}, "mean_difference": 0.685, "mean_absolute_difference_as_percent_of_the_mean_size": 32.1, "mean_absolute_difference_in_changes_between_members_as_percent_of_their_mean_size": 4.0}}}, {"quantity": "the reaction energy, in eV", "methods_and_checks": ["Plane-wave PAW DFT on slabs in the DFT code, with no zero-point terms. A learned potential proposed the structures, r²SCAN+rVV10 converged them, and any other method is a single point on those. This sort of step missed our check against measurements. Against 6 measured barriers to the desorption of H₂ from Si, Ge and diamond, and of HCl and HBr from Ge, with zero-point terms added and the lowest of our mechanisms for each, r²SCAN+rVV10 was off by 0.33 eV on average (15% of their mean size), and too high in 4. On the same structures the error was 0.34 eV (15%) in HSE06-D3(BJ), 0.43 eV (19%) in rev-vdW-DF2, 0.49 eV (21%) in RPBE. Of 8 differences over 0.3 eV between those cases, r²SCAN+rVV10 had the right sign in 8, and was off by 0.63 eV (39%) on average. Most of the references rest on desorption peaks with an assumed prefactor, and are uncertain by about 15%. The largest misses, on diamond, are each for one mechanism. RPBE has no dispersion term, so can put a state that dispersion binds, as it does a large adsorbed molecule, far too high. The methods' agreement is therefore also counted without it. A value “on a cluster” is a hybrid's on the slab, corrected to the named method on a cluster that is cut from it, and so isn't independent of that hybrid's."], "members": [{"member": "at facing atoms of two dimer rows (Ge–CH₃ and Ge–H)", "r²SCAN+rVV10": 1.33, "HSE06-D3(BJ)": 1.39, "rev-vdW-DF2": 1.16, "RPBE": 0.84}, {"member": "at facing atoms of two dimer rows (Ge–CH₃ and Sn–H)", "r²SCAN+rVV10": 0.99, "HSE06-D3(BJ)": 1.07, "rev-vdW-DF2": 0.83, "RPBE": 0.52}], "agreement": {"margin": 0.03, "all methods but RPBE": {"on_each_member's_sign": {"agree": 2, "disagree": 0}, "on_each_pair's_order": {"agree": 1, "disagree": 0}}, "all methods": {"on_each_member's_sign": {"agree": 2, "disagree": 0}, "on_each_pair's_order": {"agree": 1, "disagree": 0}}, "HSE06-D3(BJ) against r²SCAN+rVV10": {"on_each_member's_sign": {"agree": 2, "disagree": 0}, "on_each_pair's_order": {"agree": 1, "disagree": 0}, "mean_difference": 0.07, "mean_absolute_difference_as_percent_of_the_mean_size": 6.0, "mean_absolute_difference_in_changes_between_members_as_percent_of_their_mean_size": 5.9}, "rev-vdW-DF2 against r²SCAN+rVV10": {"on_each_member's_sign": {"agree": 2, "disagree": 0}, "on_each_pair's_order": {"agree": 1, "disagree": 0}, "mean_difference": -0.165, "mean_absolute_difference_as_percent_of_the_mean_size": 14.2, "mean_absolute_difference_in_changes_between_members_as_percent_of_their_mean_size": 2.9}, "RPBE against r²SCAN+rVV10": {"on_each_member's_sign": {"agree": 2, "disagree": 0}, "on_each_pair's_order": {"agree": 1, "disagree": 0}, "mean_difference": -0.48, "mean_absolute_difference_as_percent_of_the_mean_size": 41.4, "mean_absolute_difference_in_changes_between_members_as_percent_of_their_mean_size": 5.9}}}]}